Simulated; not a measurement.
{"formula": "Na2CdSnO4", "space_group": "P2/m", "property": "effective masses", "method": {"name": "r²SCAN without spin–orbit coupling or phonons, as the bare bands' conductivity masses, averaged over each edge's carriers at 300 K", "program": "The DFT code and BoltzTraP2 26.3.1", "known_error": "In our tests against HSE06 with spin–orbit coupling, r²SCAN's mean masses were 8% off for the electrons of 12 semiconductors and 13% off for the holes of nine, which were mostly too light."}, "notes": ["A carrier's mass is the harmonic mean over directions.", "The distance to the next band is the least at one k-point, among the states within 0.1 eV of the edge.", "Values are capped at 50 mₑ. A heavier mass is only rough, and the interpolation's noise can make it far too light.", "Coordinates of k are in the reciprocal axes of the conventional cell.", "The remaining notes are on the crystal's structure and ground state.", "The gap of an oxide of Zn, Cd, In or tetravalent Sn in r²SCAN is often half the real one."], "values": {"electron_mass_mₑ": 0.32, "electron_masses_by_direction_mₑ": {"at 7° from the normal to the ab plane": 0.36, "across that direction": 0.3}, "electron_density_of_states_mass_mₑ": 0.31, "effective_density_of_conduction_states_at_300_K_per_cm3": 4.4e+18, "conduction_bottom_at": "Γ", "distance_to_the_next_conduction_band_eV": 3.61, "hole_mass_mₑ": 2.9, "hole_masses_by_direction_mₑ": {"along b": 1.0, "at 6° from the normal to the bc plane": 18, "at 6° from c": "over 50"}, "hole_density_of_states_mass_mₑ": 7.5, "effective_density_of_valence_states_at_300_K_per_cm3": 5.2e+20, "valence_top_at": "zone-boundary point k = (0, 0, 0.5)", "distance_to_the_next_valence_band_eV": 0.24}, "structure": {"cell": {"a": 5.731, "b": 3.219, "c": 5.751, "beta": 109.73}, "sites": [["Na", "1a", 0, 0, 0], ["Na", "1e", 0.5, 0.5, 0], ["Cd", "1f", 0, 0.5, 0.5], ["Sn", "1g", 0.5, 0, 0.5], ["O", "2m", 0.2738, 0, 0.7105], ["O", "2n", 0.2842, 0.5, 0.2836]], "relaxed_in": "r²SCAN", "starting_structure": "a calculated one from the Alexandria database"}, "ground_state": {"method": "r²SCAN", "program": "dft", "energy_above_hull_meV_per_atom": 28, "magnetic_order": "none"}, "notes_on_the_results": {"notes": ["Holes, whose edge lies at the zone-boundary point k = (0, 0, 0.5): 1.03 mₑ along b, 18.4 at 6° from the normal to the bc plane and 78 at 6° from c, with a harmonic mean of 2.89. Their density-of-states mass, with all bands and valleys, is 7.54 mₑ. At the edge's own wavevector, the next band lies 0.30 eV lower. Among the states within 0.1 eV of the edge, that vertical distance falls to about 0.24 eV."]}, "run_times": {"this_property": ["r²SCAN single point with band energies, 2 runs (8 atoms, 96 k-points): 14 s (bands at 262 k-points) and 18 s (bands at 160 k-points) on 4 vCPUs (Intel Xeon).", "r²SCAN single point with band energies, 3 runs (8 atoms, 96 k-points): from 6 s (bands at 302 k-points) to 8 s (bands at 320 k-points) on 16 vCPUs (Intel Xeon), summing to 21 s.", "BoltzTraP2, band interpolation and Boltzmann transport (8 atoms, 3 bands, 684 irreducible k-points): 10 s on 4 vCPUs (AMD EPYC).", "Together these used 8.4 vCPU-minutes."]}}